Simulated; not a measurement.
{"formula": "CaNiGe2", "space_group": "Cmcm", "property": "orbital make-up of the electronic states", "method": {"name": "r²SCAN, with Löwdin's projections of the states", "program": "our DFT code", "known_error": "In our tests on 61 crystals, our DFT code and VASP agreed within 0.05 eV on a centre and 1 point on a share nine times in ten, but another choice of orbitals often changes a share by 10 to 60% of itself, and typically moves a centre by 0.1 eV, or by 0.3 for an early metal's d and 0.7 for a metal's p."}, "notes": ["Our DFT code projects the states on free atoms' orbitals, made orthogonal by Löwdin's method, and our own script averages over energy, so counts and shares are approximate.", "A shell's centre is the mean energy of the middle 80% of its filled states, over all its element's atoms, and its marks are the means around their 10% and 90% points. Its count includes its share of the bonds, so a formally empty shell has one too.", "Energies are from the Fermi level, and states are counted down to −12 eV, or −17 for Ge 4s and Ge 4p. A shell may have gaps between its marks, so its centre is a mean and needn't be a level. Weight in a distant band can pull a mark far out, and the centre too.", "Densities of states are of both spins, and are converged to about 5%, except beside narrow peaks and in dips. Those at the Fermi level are averaged over about 0.1 eV, so beside a steep edge they take in its tail.", "The rest of the states lies in shells that aren't named, such as most elements' outer s, or in no orbital, as between the atoms. Most metals' empty p shells aren't projected on, so their neighbours' counts and shares take in part of that weight.", "The empty d shell of Ca is projected on for the shares, and not for the counts.", "The d shell of Ca is wide enough to take in part of the neighbours' states, so its weight at the Fermi level can be too high."], "caution": "The crystal's structure or ground state is in some doubt; see the notes after the results.", "values": {"filled_shells": {"Ni 3d": {"electrons_per_atom": 8.9, "centre_eV": -2.19, "lower_mark_eV": -3.5, "upper_mark_eV": -1.1}, "Ge 4s": {"electrons_per_atom": 1.5, "centre_eV": -8.86, "lower_mark_eV": -11.2, "upper_mark_eV": -4.0}, "Ge 4p": {"electrons_per_atom": 3.2, "centre_eV": -3.16, "lower_mark_eV": -7.2, "upper_mark_eV": -0.7}}, "states_at_the_fermi_level_per_eV_per_atom": 0.42, "mean_states_per_eV_per_atom_in_ranges_from_the_fermi_level": {"−1.5 to 0 eV": 0.57, "−0.3 to 0 eV": 0.47, "0 to 0.3 eV": 0.38, "0 to 1.5 eV": 0.32}, "shares_at_the_fermi_level_percent": {"Ge 4p": 40, "Ni 3d": 32, "Ca 3d": 16, "Ge 4s": 6, "the rest": 6}, "states_at_the_fermi_level_per_eV_per_atom_of_its_element": {"Ca 3d": 0.27, "Ni 3d": 0.53, "Ge 4s": 0.049, "Ge 4p": 0.34}}, "structure": {"cell": {"a": 4.217, "b": 17.068, "c": 4.049}, "sites": [["Ca", "4c", 0, 0.1085, 0.25], ["Ni", "4c", 0, 0.3211, 0.25], ["Ge", "4c", 0, 0.457, 0.25], ["Ge", "4c", 0, 0.7505, 0.25]], "relaxed_in": "r²SCAN", "starting_structure": "a calculated one from the Materials Project"}, "ground_state": {"method": "r²SCAN", "program": "our DFT code", "energy_above_hull_meV_per_atom": 0, "magnetic_order": "none"}, "notes_on_the_results": {"notes": ["Within 1.5 eV of the Fermi level the density of states, per eV and atom and averaged over about 0.1 eV, is highest (0.80) at the lower end of that range. Within 1.5 eV of the Fermi level it is lowest (0.21) at the upper end of that range.", "The remaining notes are on the crystal's structure and ground state.", "Learned potentials relaxed some other structures of this formula and put them higher, and DFT didn't calculate them, so one may still be lower."]}, "run_times": {"this_property": ["Our DFT code, r²SCAN single point with density of states, 2 runs (8 atoms, 9×9×9 k-mesh, 16×16×16 k-mesh for the density of states): 17 to 33 s each on 16 vCPUs (AMD EPYC).", "Of these, the runs added for the analysis of the shells used 8.8 vCPU-minutes.", "Of these, the runs added for the analysis of the Fermi level used 4.5 vCPU-minutes."]}}